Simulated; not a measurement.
{"formula": "LiZnSb", "space_group": "P6_3mc", "property": "Raman spectrum", "method": {"name": "harmonic modes at Γ, from force constants, Born charges and Raman tensors by perturbation theory in r²SCAN, with Placzek's formula for a powder's areas at 532 nm and 300 K, off resonance", "program": "The DFT code, with our own scripts for the modes, their symmetries and their areas", "known_error": "In our tests on 40 insulators, half of 110 measured Raman lines were met within 1.4%, and nine in ten within 7%; the line of largest area was the one that is measured strongest in 8 of 10 crystals (whose spectra we took from memory), and no efficiency was set against a measured one."}, "notes": ["Strongest means of largest area. Widths aren't calculated, and a narrow line may stand taller.", "Only a few kinds of bond are examined in naming a mode's motion, so it may also stretch others.", "Polar modes are given at their transverse frequencies, with only the Raman area that is scattered within about 15 cm⁻¹ of those. Their longitudinal and oblique waves scatter at other frequencies, and are left out of the lines, the total and the shares.", "The values leave out spin–orbit coupling.", "The remaining notes are on the crystal's structure and ground state.", "With spin–orbit coupling a gap in r²SCAN is usually too narrow, so it needn't be nearer the real one than the gap without."], "caution": "Some of these results are doubtful; see the notes after them.", "structure": {"cell": {"a": 4.42, "c": 7.171}, "sites": [["Li", "2a", 0, 0, 0], ["Zn", "2b", "1/3", "2/3", 0.167], ["Sb", "2b", "1/3", "2/3", 0.7844]], "relaxed_in": "r²SCAN", "starting_structure": "a calculated one from the Materials Project"}, "values": {"lines_allowed_by_symmetry": 7, "strongest_line_cm-1": 216, "strongest_line_percent_of_area": 47, "strongest_line_efficiency_1e-9_per_cm_per_sr": 2900, "total_efficiency_1e-9_per_cm_per_sr": 6200, "lines": [{"frequency_cm-1": 65, "symmetry": "E2", "area_percent_of_strongest": 6, "kinetic_energy_and_motion": "Sb 66%, Zn 34%"}, {"frequency_cm-1": 148, "symmetry": "A1", "area_percent_of_strongest": 35, "kinetic_energy_and_motion": "Li 95%"}, {"frequency_cm-1": 158, "symmetry": "E2", "area_percent_of_strongest": 15, "kinetic_energy_and_motion": "Zn 51%, Sb 29%, Li 20%; stretches Zn–Sb"}, {"frequency_cm-1": 159, "symmetry": "A1", "area_percent_of_strongest": 26, "kinetic_energy_and_motion": "Zn 66%, Sb 33%; stretches Zn–Sb"}, {"frequency_cm-1": 172, "symmetry": "E1", "area_percent_of_strongest": 29, "kinetic_energy_and_motion": "Zn 52%, Sb 37%; stretches Zn–Sb"}, {"frequency_cm-1": 216, "symmetry": "E2", "area_percent_of_strongest": 100, "kinetic_energy_and_motion": "Li 80%"}, {"frequency_cm-1": 228, "symmetry": "E1", "area_percent_of_strongest": 1, "kinetic_energy_and_motion": "Li 86%"}], "optical_modes_by_where_symmetry_allows_them": {"Raman": "3E2", "Raman and infrared": "2A1 + 2E1", "neither Raman nor infrared": "3B1"}, "mean_electronic_permittivity": 14.43}, "ground_state": {"method": "r²SCAN", "program": "dft", "energy_above_hull_meV_per_atom": 0, "magnetic_order": "none"}, "notes_on_the_results": {"notes": ["With a least direct gap of only 0.81 eV in r²SCAN, the Raman strengths are rough, and in our test a gap of 1.2 eV gave ZnO the wrong strongest line. They grow fast as a gap narrows, so any error in the gap shows in them, and a laser of 2.33 eV that is near the real gap, or above it, gives other strengths, by resonance.", "A separate calculation of its harmonic spectrum, by frozen waves, found no imaginary mode at its own wavevectors.", "The remaining notes are on the crystal's structure and ground state.", "Without spin–orbit coupling, a narrow gap in r²SCAN of a compound of Sb, Te, Hg or Tl can be too wide as well as too narrow."]}, "run_times": {"this_property": ["r²SCAN DFPT Γ-point phonons, permittivity and Born charges with their ground state (6 atoms, 245 k-points, 1,764-point k-mesh for the density and further k-points of its own for the field's response): 38 s on 16 vCPUs (AMD EPYC).", "r²SCAN DFPT Raman tensors and χ⁽²⁾ with their ground state (6 atoms, 100 k-points, 1,764-point k-mesh for the density and further k-points of its own for the field's response): 9.6 min on 16 vCPUs (Intel Xeon).", "Together these used 2.7 vCPU-hours."]}}